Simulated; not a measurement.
{"formula": "Ag2Mo2O7", "space_group": "P-1", "property": "the electronic and static permittivities, Born charges and optical vibrations at Γ", "method": {"name": "the dielectric response, starting from the crystal as relaxed in BLYP", "program": "our DFT code", "run_in": "BLYP", "as_run": ["Our DFT code calculated the response to a field and the vibrations at Γ by perturbation theory in BLYP, for the relaxed crystal. The k-mesh may be coarse for the vibrations. It wasn't refined further, since a small error in their forces would change the static permittivity by under 4%."], "by_quantity": ["birefringence: BLYP, of the electrons alone, at long wavelengths; in size", "refractive index: BLYP, of the electrons alone, at long wavelengths"], "in_general": "Perturbation theory gives the electronic permittivity and, except in most magnets, the Born charges. Where it can't take the ground state's functional, another stands in. Harmonic vibrations give the ions' part. Against measurements, r²SCAN's electronic permittivity was typically 5% off (HSE06's 2%), at worst 31% high or 66% low, and the top frequency 3%. Across 120 crystals, r²SCAN's static permittivity was typically 4% off below 20, and 21% above. Our DFT code gives the electrons' response and force constants. A repeat uses VASP. Our own scripts take slopes where runs give only forces or Berry phases, impose symmetry and sum rules, find the modes, and apply Gonze and Lee's formulas."}, "notes": ["Our DFT code calculated the response to a field and the vibrations at Γ by perturbation theory in BLYP, for the relaxed crystal. The k-mesh may be coarse for the vibrations. It wasn't refined further, since a small error in their forces would change the static permittivity by under 4%."], "values": {"electronic_permittivity": 5.01, "static_permittivity": 14.7, "refractive_index": 2.238, "birefringence": 0.214, "lowest_optical_vibration_at_Γ_in_cm⁻¹": 26, "highest_vibration_at_Γ_without_the_longitudinal_shift_in_cm⁻¹": 901, "highest_vibration_at_Γ_with_the_longitudinal_shift_in_cm⁻¹": 923}, "structure": {"cell": {"a": 6.152, "b": 8.248, "c": 7.798, "alpha": 115.42, "beta": 91.13, "gamma": 101.52}, "sites": [["Ag", "2i", 0.3427, 0.2488, 0.2389], ["Ag", "2i", 0.1561, 0.7464, 0.5332], ["Mo", "2i", 0.1676, 0.6913, -0.0038], ["Mo", "2i", 0.3695, 0.298, 0.7575], ["O", "2i", 0.1039, 0.3777, 0.9071], ["O", "2i", 0.0557, 0.6568, 0.7692], ["O", "2i", 0.2725, 0.0694, 0.716], ["O", "2i", 0.2701, 0.3066, 0.5479], ["O", "2i", 0.3315, 0.6837, 0.2645], ["O", "2i", 0.2409, 0.9299, 0.1233], ["O", "2i", 0.5481, 0.3791, 0.0702]], "relaxed_in": "BLYP", "starting_structure": "a measured one from the Crystallography Open Database"}, "notes_on_the_results": {"notes": ["Electronic permittivity ε∞, with the ions held: principal values of 4.49, 5.09 and 5.44, with a mean of 5.01. Well below the gap and above the vibrations, the mean gives a refractive index of 2.238, and the birefringence is 0.214.", "Born charges in e, as means over directions, with their range over an element's sites: Ag +1.37 to +1.39, Mo +5.16 to +5.41, O −2.76 to −1.30.", "Static permittivity, with the ions free and the cell held: principal values of 10.0, 10.8 and 23.1, with a mean of 14.7. Of the 9.65 that the ions add to the mean, 1.85 comes from the vibration at 46 cm⁻¹ (kinetic energy 84% Ag), 1.12 from that at 54 cm⁻¹ (67% Ag, 20% Mo and 13% O) and 0.93 from that at 72 cm⁻¹ (62% Ag, 20% Mo and 18% O). The polar vibrations' mean frequency, weighted by what each adds and taken over inverse squares, is 77 cm⁻¹.", "Optical vibrations at Γ, without the longitudinal shift, run from 26 to 901 cm⁻¹, and number 63. The lowest one's kinetic energy is 55% Ag, 25% Mo and 20% O, and the highest one's 88% O and 12% Mo. With the field that a long polar wave brings, the highest frequency in any direction is 923 cm⁻¹."]}, "run_times": {"this_calculation": ["Our DFT code, BLYP DFPT Γ-point phonons, permittivity and Born charges with their ground state (22 atoms, 48 k-points, further k-points of its own for the field's response): 2.3 min on 16 vCPUs (Intel Xeon)."]}}